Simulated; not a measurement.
{"formula": "Mg2AsPO7", "space_group": "Cm", "property": "electric field gradients and quadrupole couplings", "method": {"name": "r²SCAN", "program": "dft", "known_error": "In our tests on 74 crystals, 83 quadrupole couplings of various elements lay typically 10% from the measured ones, and within 25% four times in five, though small ones can be far off."}, "notes": ["The gradients are for atoms at rest. Vzz is the tensor's principal value of largest size. A coupling is the size of eQVzz/h, for the isotope's tabulated quadrupole moment Q (Stone, IAEA, INDC(NDS)-0833, 2021). A site's number counts its element's sites in the structure's order.", "The remaining notes are on the crystal's structure and ground state.", "The gap in r²SCAN is typically 20 to 30% too narrow, by our tests."], "caution": "Some of these results are doubtful; see the notes after them.", "structure": {"cell": {"a": 6.47, "b": 8.403, "c": 4.658, "beta": 103.44}, "sites": [["Mg", "4b", 0, 0.1895, 0], ["As", "2a", 0.2641, 0, 0.6014], ["P", "2a", 0.7204, 0, 0.4131], ["O", "2a", 0.1172, 0, 0.2572], ["O", "2a", 0.5204, 0, 0.5487], ["O", "2a", 0.8999, 0, 0.6963], ["O", "4b", 0.2201, 0.35, 0.2286], ["O", "4b", 0.2612, 0.1672, 0.7937]], "relaxed_in": "r²SCAN", "starting_structure": "a calculated one from the Open Quantum Materials Database"}, "values": {"sites": {"Mg": {"Vzz_1e21_V_per_m2": 1.47, "asymmetry": 0.97, "isotope": "25Mg", "quadrupole_coupling_size_MHz": 7.09, "highest_NQR_line_MHz": 1.89}, "As": {"Vzz_1e21_V_per_m2": 19.3, "asymmetry": 0.05, "Vzz_axis": "towards a neighbouring O", "isotope": "75As", "quadrupole_coupling_size_MHz": 145, "highest_NQR_line_MHz": 72.7}, "P": {"Vzz_1e21_V_per_m2": 5.43, "asymmetry": 0.1}, "O1": {"Vzz_1e21_V_per_m2": 13.9, "asymmetry": 0.33, "isotope": "17O", "quadrupole_coupling_size_MHz": 8.61, "highest_NQR_line_MHz": 2.53}, "O2": {"Vzz_1e21_V_per_m2": 16.0, "asymmetry": 0.01, "isotope": "17O", "quadrupole_coupling_size_MHz": 9.87, "highest_NQR_line_MHz": 2.96}, "O3": {"Vzz_1e21_V_per_m2": 9.34, "asymmetry": 0.11, "isotope": "17O", "quadrupole_coupling_size_MHz": 5.78, "highest_NQR_line_MHz": 1.73}, "O4": {"Vzz_1e21_V_per_m2": 9.08, "asymmetry": 0.46, "isotope": "17O", "quadrupole_coupling_size_MHz": 5.62, "highest_NQR_line_MHz": 1.62}, "O5": {"Vzz_1e21_V_per_m2": 14.0, "asymmetry": 0.22, "isotope": "17O", "quadrupole_coupling_size_MHz": 8.64, "highest_NQR_line_MHz": 2.57}}}, "ground_state": {"method": "r²SCAN", "program": "dft", "energy_above_hull_meV_per_atom": 7, "magnetic_order": "none"}, "notes_on_the_results": {"notes": ["By Löwdin's projections, As's p orbital along the axis of Vzz holds 0.64 electrons, and the two across it 0.66 each on average. These counts move charge from anions to cations, so they compare only between sites with like neighbours, and to about 0.03 electron. In our tests an imbalance of under 0.2 electron followed the gradient poorly.", "Where the asymmetry is near 1, Vzz's sign and axis say little."]}, "run_times": {"this_property": ["r²SCAN single point with electric field gradients (11 atoms, 324 k-points): 13 s on 4 vCPUs (AMD EPYC).", "r²SCAN single point (11 atoms, 324 k-points): 28 s on 4 vCPUs (AMD EPYC).", "Together these used 2.7 vCPU-minutes."]}}